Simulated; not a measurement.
{"formula": "Ca2CdSnBr8", "space_group": "P2/m", "property": "Bader charges", "method": {"name": "r²SCAN+rVV10, with Bader's analysis of the density", "program": "our DFT code", "known_error": "In our tests on over 100 crystals, our DFT code's and VASP's mean charges of an element differed by 0.01 e in the median, and by about 0.3 e at most, in perchlorates, where our DFT code's match a calculation with all the electrons."}, "notes": ["Sites are numbered by element in the order of the structure's list, and are given only where an element's atoms differ by 0.05 e or more.", "A Bader charge is not an oxidation state: in a salt it's usually smaller, and in an alloy it also counts how the atoms share the space.", "Our own script averages the atoms' charges, and gives any maximum of the density on a bond between two like atoms of a non-metal or metalloid to those atoms.", "The values leave out spin–orbit coupling.", "The remaining notes are on the crystal's structure and ground state.", "The gap of a halide in r²SCAN+rVV10 is typically 25 to 35% too narrow, by our tests."], "structure": {"cell": {"a": 6.476, "b": 8.583, "c": 6.865, "beta": 90.07}, "sites": [["Ca", "2i", 0, 0.2436, 0], ["Cd", "1g", 0.5, 0, 0.5], ["Sn", "1h", 0.5, 0.5, 0.5], ["Br", "2m", 0.2523, 0, 0.8386], ["Br", "2n", 0.2412, 0.5, 0.854], ["Br", "4o", 0.2557, 0.2342, 0.3474]], "relaxed_in": "r²SCAN+rVV10", "starting_structure": "a calculated one from the Alexandria database"}, "values": {"mean_charges_e": {"Ca": 1.57, "Cd": 1.12, "Sn": 1.23, "Br": -0.69}, "charges_of_unlike_sites_e": {"Br1": -0.72, "Br2": -0.73, "Br3": -0.65}, "mean_basin_volumes_Å3": {"Ca": 13.8, "Cd": 17.1, "Sn": 23.5, "Br": 38.9}}, "ground_state": {"method": "r²SCAN+rVV10", "program": "our DFT code", "energy_above_hull_meV_per_atom": 37, "magnetic_order": "none"}, "run_times": {"this_property": ["Our DFT code, r²SCAN+rVV10 single point with Bader charges (12 atoms, 96 k-points): 16 s on 16 vCPUs (Intel Xeon)."]}}